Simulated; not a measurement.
{"formula": "La2TiO5", "space_group": "Pnma", "property": "vacancy", "of": {"defect": "Ti vacancy", "charge": 0}, "method": {"name": "r²SCAN supercell, relaxed in a fixed cell", "program": "dft", "known_error": "In 25 pure metals the vacancy's energy was 0.3 eV from the measured one on average and up to 1.1 eV off, and five vacancies other than O's in compounds with a gap were 0.2 to 1.1 eV too low; no alloy or metallic compound was checked, and of magnetic compounds only two oxides, whose O vacancies were 0.3 and 0.9 eV too high."}, "notes": ["Those differ slightly, which adds to the error of any difference between the runs, and can by itself fail a check.", "It is in a supercell of 96 atoms that repeats every 11.0 Å.", "In the compound the chemical potential of Ti is at most its element's, and wherever it is lower, the vacancy costs less by as much.", "Only the neutral defect was calculated, though in a crystal with a gap a charged one may cost less.", "The remaining notes are on the crystal's structure and ground state.", "In a wide-gap oxide of Ti, V, Nb, Ta, Mo or W, the gap in r²SCAN is typically 0 to 15% below the measured edge of absorption, by our tests."], "caution": "Some of these results are doubtful; see the notes after them.", "structure": {"cell": {"a": 11.038, "b": 3.929, "c": 11.431}, "sites": [["La", "4c", 0.096, 0.25, 0.2157], ["La", "4c", 0.1364, 0.25, 0.5608], ["Ti", "4c", 0.1935, 0.25, 0.8722], ["O", "4c", 0.0385, 0.25, 0.8299], ["O", "4c", 0.2264, 0.25, 0.0337], ["O", "4c", 0.2618, 0.25, 0.3758], ["O", "4c", 0.2811, 0.25, 0.7298], ["O", "4c", 0.4915, 0.25, 0.102]], "relaxed_in": "r²SCAN", "starting_structure": "a measured one from the Crystallography Open Database"}, "values": {"formation_energy_with_its_atom_put_in_its_element_eV": 13.47, "the_same_with_no_atom_moved_eV": 16.72, "element_as": "ω-Ti (space group P6/mmm, lower in r²SCAN than its usual form)", "change_of_net_moment_muB": 2.0}, "ground_state": {"method": "r²SCAN", "program": "dft", "energy_above_hull_meV_per_atom": 0, "magnetic_order": "none"}, "notes_on_the_results": {"notes": ["Relaxing moves the nearest atoms: 5 O by between 0.63 Å inwards and 0.29 Å outwards. That counts only the distance from the site, and the whole move is up to 1.27 Å. The only distance that shortens by 0.4 Å or more, to under 3.6 Å, is O–O, from 3.12 to 1.21 Å.", "The crystal's gap in r²SCAN is 3.84 eV, and the vacancy leaves 2.0 empty states in it, about 0.7 eV above the valence band. Its filled levels lie up to about 0.1 eV above the valence band.", "Many real oxides, nitrides and halides trap a hole on one or two anions beside a cation's vacancy, and a functional without exact exchange tends to spread it. So such a vacancy's empty levels may lie much deeper in the gap, and nothing here shows that it is a shallow acceptor.", "A learned potential (PET-OMat) gave DFT its first guess. It also pushed the atoms around this vacancy to look for other minima, and the lowest that it reached in that way led DFT to the form that counts. Such a search can miss a still lower one. Six further starting structures for DFT had a new bond or two between the vacancy's anions. Those gave no clearly lower form. Also relaxed: the same site from a starting structure with bonded anions, 0.20 eV higher (its largest move is O's 1.76 Å, its shortest new contact is O–O at 1.44 Å and its highest filled level lies about 1.5 eV above the valence band); the same site from a starting structure with bonded anions, 0.43 eV higher (its largest move is O's 1.06 Å, its shortest new contact is O–O at 1.45 Å and its highest filled level lies about 0.8 eV above the valence band); the same site from a starting structure with bonded anions, 0.57 eV higher (its largest move is O's 1.84 Å and its shortest new contact is O–O at 1.25 Å); the same site from a starting structure with bonded anions, 1.00 eV higher; the same site from a starting structure with bonded anions, 1.18 eV higher; the same site from the undistorted crystal, 2.59 eV higher."]}, "run_times": {"this_property": ["The learned potential PET-OMat, relaxations of a supercell with a vacancy (95 atoms, 1 defect position): 2.4 min on 16 vCPUs (AMD EPYC).", "r²SCAN relaxation in a fixed cell, 12 runs (4 k-points): from 41 s (96 atoms, 6 steps) to 2.7 min (95 atoms, spin-polarised, 13 steps) on 16 vCPUs (AMD EPYC), summing to 19 min.", "r²SCAN single point, 18 runs: from 12 s (32 atoms, 81 k-points) to 3.5 min (95 atoms, 3×3×3 k-mesh, spin-polarised) on 16 vCPUs (AMD EPYC), summing to 18 min.", "r²SCAN single point (32 atoms, 12 k-points): 18 s on 4 vCPUs (Intel Xeon 6975P-C).", "r²SCAN single point, 3 runs (95 atoms, 4 k-points, spin-polarised): 2.4 to 2.8 min each on 16 vCPUs (AMD EPYC), summing to 7.9 min.", "Together these used 13 vCPU-hours.", "Its runs, timed or not, include those on the perfect crystal, but not any shared ones behind its element's energy."]}}